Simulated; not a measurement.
{"film": "amorphous In–Ga–Zn oxide (In:Ga:Zn = 3:1:1)", "defect": "an oxygen vacancy", "method": "Plane-wave PAW DFT in VASP 6.6.1, with the potentials In_d, Ga_d_GW, Zn, O and H, at 450 eV, in a periodic amorphous cell of about 72 metal atoms, made self-consistent at the one k-point (¼, ¼, ¼). Each run begins with a rough one in PBEsol, which in a charged cell gives a BRMIX warning, as it starts from neutral atoms. Every run is a single point at a structure that r²SCAN relaxed in our DFT code, in a cell that a learned potential had quenched. A defect's structure is a minimum from a search about one site. It needn't be the lowest there, nor its charge the stable one. The cell has one defect for about 100 O, and a uniform background cancels any charge. Its O are matched to the perfect film's by the least movement, which also names any vacant site, and a distance from the defect is from the nearest of that site and its H. r²SCAN and LAK are meta-GGAs, and HSE06 is a screened hybrid. A hyperfine coupling, as ESR or ENDOR sees it, is between the cell's one unpaired electron and a nucleus, with the atoms at rest, scalar relativity and no spin–orbit coupling. It has an isotropic (Fermi contact) part and a dipolar one, and its principal values include both. The core's polarisation is included for O, and left out for the metals. The nuclear g-factors are 5.586 for ¹H, −0.758 for ¹⁷O, 1.231 for ¹¹⁵In, 1.344 for ⁶⁹Ga and 0.350 for ⁶⁷Zn, from PySCF's table. An atom's spin is that within its own sphere, so the atoms' spins add up to less than one, and H's small sphere holds only about 37% of a neutral H atom's. The spread is the share of the atoms over which the spin lies, by the participation ratio of their spins' sizes. The pattern's standard deviation is that in field of all the ESR lines together, resolved splittings included, from the couplings of all the cell's In, Ga and H, taken as those isotopes, over all directions, at a g of 2 and in a much greater field. It isn't one line's width, and where one nucleus gives most of it, ESR may see separate lines. In, Ga and Zn count as bonded to O within 2.65, 2.35 and 2.5 Å, and to H within 2.45, 2.2 and 2.25, and H to O within 1.3.", "film's_making": "The film is modelled by 8 cubic, periodic and stoichiometric cells of 168 atoms, with no surface and no hydrogen of their own. A learned potential cooled each from a melt, at 10 K/ps from 1,900 to 700 K, at no pressure. r²SCAN relaxed the cells to zero pressure, though a cube keeps a shear stress of about 1 GPa, and aged them: it put a vacancy (neutral, and +2) or a proton at each O, or a hydride beside each metal atom, relaxed, undid that and relaxed again, and kept any form that was over 0.04 eV lower with no O–O or metal–metal bond. A wider search can still find lower ones. A sputtered or ALD film isn't made so, and its structure may differ.", "known_errors": "Such a form is almost never the stable one, and many sites have none. Of about 2,100, 99% lay over the mean of the two neighbouring charges in HSE06, and a neutral H atom by 1.7 to 3.2 eV. In eight small radicals in r²SCAN, each element's largest principal values were on average within 3% of those of PySCF with all electrons. In another, whose spin lies in a p orbital of O, r²SCAN's isotropic part there was 50% too large, and HSE06's 4%. At a Zn with spin in its d shell, the core's term that is left out can exceed the isotropic coupling. In six defects' cells in r²SCAN, four k-points moved the largest isotropic coupling by at most 3%, though in three the gap closed, so a larger cell, which wasn't tried, might not hold the electron so. LAK's and HSE06's values are at r²SCAN's structure, and would differ at their own. No second code has repeated a film.", "lab_check": "Against the largest principal values at ten nuclei, of interstitial Zn in ZnSe, H in CaF₂, muonium in MgO and the radicals ZnH, GaO and InO, HSE06's median miss was 5%, with eight within 30%, which passes our bars of 15% and three quarters. r²SCAN's was 5%, and LAK's 6%. But the only Ga and In among them, in GaO and InO, were 46 and 68% too small in HSE06, 30 and 44% in r²SCAN, and 10 and 12% in LAK. We found no measured coupling of a vacancy, or in a film.", "series": "Hyperfine couplings: oxygen vacancies in amorphous In–Ga–Zn oxide (In:Ga:Zn = 3:1:1)", "cell": {"name": "cell 6, site 84, from a later search", "atoms_with_no_defect": "In42 Ga14 Zn14 O98", "side_Å": 13.04, "film's_density_g/cm³": 6.27}, "charge": "+1", "metals_about_the_vacant_site_in_the_perfect_film": "In4", "atoms_within_4_Å_of_the_defect_or_described_below,_by_their_numbers_in_this_cell,_xyz_in_Å": "the vacant site: 0.00 0.00 0.00; In 36: -0.09 -1.03 1.86; In 22: -1.72 1.33 -0.55; O 84: -1.24 0.07 -2.20; In 16: 1.81 1.51 -1.00; In 15: -0.11 -1.75 -1.95; O 131: 2.14 1.28 0.93; O 165: 1.46 -0.04 -2.39; O 97: -0.01 2.44 -1.43; O 115: 1.34 -2.50 -0.67; O 134: -1.82 0.34 2.46; O 101: -1.83 -2.21 1.64; O 105: 1.91 -1.23 2.47; O 98: -1.54 2.99 0.85; O 136: -3.52 0.34 -0.12; O 86: -2.05 -2.57 -1.37; In 29: 0.05 1.26 -3.49; Ga 43: -0.21 3.91 -0.23", "about_this_form": ["In r²SCAN this form's highest filled level lies over the conduction edge or within 0.6 eV of it, so in a larger cell the band may take its electrons."], "electrons": "one more than O²⁻, OH⁻, H⁻ and H₂ need", "spin's_spread": {"r²SCAN": 0.086, "LAK": 0.074, "HSE06": 0.065}, "atom_with_the_most_spin_in_its_sphere": {"r²SCAN": "In 36", "LAK": "In 36", "HSE06": "In 36"}, "nuclei,_which_are_any_H_and_the_atoms_with_the_most_spin_or_contact_density": [{"nucleus": "¹¹⁵In of atom 36", "neighbours": "O at 2.10, 2.11, 2.28 and 2.29 Å; nearest metal Ga at 3.21 Å", "from_the_defect_Å": 2.12, "in_the_perfect_film": "O at 2.10, 2.12, 2.14, 2.26 and 2.26 Å; nearest metal Ga at 3.19 Å", "moved_from_there_Å": 0.05, "spin_in_s,_p_and_d": {"r²SCAN": "0.073 0.042 0.008", "LAK": "0.080 0.048 0.007", "HSE06": "0.086 0.042 0.010"}, "isotropic_coupling_MHz": {"r²SCAN": 2256, "LAK": 2297, "HSE06": 2447}, "principal_values_MHz": {"r²SCAN": [2205, 2212, 2351], "LAK": [2239, 2245, 2407], "HSE06": [2391, 2396, 2552]}}, {"nucleus": "¹⁷O of atom 105", "neighbours_(and_how_many_O_each_metal_has)": "In at 2.10 Å (4 O), In at 2.24 Å (6 O), In at 2.42 Å (6 O), In at 2.50 Å (6 O)", "from_the_defect_Å": 3.35, "in_the_perfect_film": "In at 2.14 Å (5 O), In at 2.32 Å (6 O), In at 2.34 Å (6 O), In at 2.41 Å (6 O)", "moved_from_there_Å": 0.38, "spin_in_s,_p_and_d": {"r²SCAN": "0.004 0.049 0.000", "LAK": "0.004 0.053 0.000", "HSE06": "0.005 0.050 0.000"}, "isotropic_coupling_MHz": {"r²SCAN": -38.6, "LAK": -39.9, "HSE06": -40.5}, "principal_values_MHz": {"r²SCAN": [-29.2, -29.3, -57.1], "LAK": [-30.4, -30.6, -58.8], "HSE06": [-30.6, -30.7, -60.2]}}, {"nucleus": "¹¹⁵In of atom 22", "neighbours": "O at 2.10, 2.13, 2.18, 2.18 and 2.21 Å; nearest metal Ga at 3.00 Å", "from_the_defect_Å": 2.24, "in_the_perfect_film": "O at 2.13, 2.14, 2.18, 2.20, 2.22 and 2.26 Å; nearest metal Ga at 3.00 Å", "moved_from_there_Å": 0.09, "spin_in_s,_p_and_d": {"r²SCAN": "0.028 0.019 0.005", "LAK": "0.028 0.020 0.006", "HSE06": "0.032 0.020 0.006"}, "isotropic_coupling_MHz": {"r²SCAN": 858, "LAK": 789, "HSE06": 894}, "principal_values_MHz": {"r²SCAN": [834, 835, 905], "LAK": [762, 763, 844], "HSE06": [867, 868, 947]}}, {"nucleus": "¹⁷O of atom 134", "neighbours_(and_how_many_O_each_metal_has)": "Ga at 2.10 Å (5 O), In at 2.16 Å (6 O), In at 2.17 Å (6 O), In at 2.28 Å (4 O)", "from_the_defect_Å": 3.08, "in_the_perfect_film": "Ga at 2.03 Å (5 O), In at 2.14 Å (6 O), In at 2.16 Å (6 O), In at 2.26 Å (5 O)", "moved_from_there_Å": 0.08, "spin_in_s,_p_and_d": {"r²SCAN": "0.007 0.038 0.000", "LAK": "0.007 0.044 0.000", "HSE06": "0.007 0.038 0.000"}, "isotropic_coupling_MHz": {"r²SCAN": -59.0, "LAK": -61.3, "HSE06": -64.2}, "principal_values_MHz": {"r²SCAN": [-51.3, -51.6, -73.9], "LAK": [-53.1, -53.3, -77.4], "HSE06": [-56.0, -56.5, -80.1]}}, {"nucleus": "¹¹⁵In of atom 15", "neighbours": "O at 2.07, 2.07, 2.16, 2.19 and 2.37 Å; nearest metal In at 3.31 Å", "from_the_defect_Å": 2.62, "in_the_perfect_film": "O at 2.09, 2.14, 2.18, 2.19, 2.29 and 2.40 Å; nearest metal In at 3.38 Å", "moved_from_there_Å": 0.23, "spin_in_s,_p_and_d": {"r²SCAN": "0.005 0.001 0.001", "LAK": "0.004 -0.001 0.001", "HSE06": "0.005 0.001 0.001"}, "isotropic_coupling_MHz": {"r²SCAN": 144, "LAK": 103, "HSE06": 146}, "principal_values_MHz": {"r²SCAN": [141, 142, 147], "LAK": [100, 102, 107], "HSE06": [143, 144, 151]}}, {"nucleus": "¹¹⁵In of atom 16", "neighbours": "O at 1.97, 2.04, 2.09 and 2.10 Å; nearest metal In at 3.06 Å", "from_the_defect_Å": 2.56, "in_the_perfect_film": "O at 2.00, 2.10, 2.12, 2.19 and 2.23 Å; nearest metal In at 3.14 Å", "moved_from_there_Å": 0.34, "spin_in_s,_p_and_d": {"r²SCAN": "0.004 -0.001 0.000", "LAK": "0.003 -0.002 0.000", "HSE06": "0.004 0.000 0.000"}, "isotropic_coupling_MHz": {"r²SCAN": 126, "LAK": 92, "HSE06": 115}, "principal_values_MHz": {"r²SCAN": [125, 125, 128], "LAK": [91, 92, 94], "HSE06": [114, 114, 117]}}], "ESR_pattern's_standard_deviation_mT": {"whole": {"r²SCAN": 249.7, "LAK": 250.3, "HSE06": 268.8}, "without_the_nucleus_that_adds_most": {"r²SCAN": 93.3, "LAK": 84.0, "HSE06": 95.8}}, "run_times": ["r²SCAN single point with spin, and hyperfine couplings, in VASP (167 atoms): 2,586 s on 16 vCPUs (AMD EPYC).", "LAK single point with spin, and hyperfine couplings, in VASP (167 atoms): 4,295 s on 16 vCPUs (AMD EPYC).", "HSE06 single point with spin, and hyperfine couplings, in VASP (167 atoms): 3,516 s on 32 vCPUs (Intel Xeon)."]}